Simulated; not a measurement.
{"formula": "PdO2", "space_group": "R-3m", "property": "one free layer's structure and bands, and the energy to peel it off the crystal", "method": {"name": "r²SCAN+rVV10, with HSE06 for the gap that is marked so", "program": "dft", "known_error": "In our tests its exfoliation energies lay within the wide scatter of measurements for three crystals and 35% under the one measurement for a fourth, the gaps of 11 monolayers were on average a fifth narrower than tunnelling spectra give on a substrate (which itself narrows them), and the ionisation energies of three dichalcogenides were within 0.15 eV of the usual values on a substrate, so that with the narrow gaps their affinities came out 0.4 to 0.6 eV too large, while wide-gap BN's ionisation energy was 1.5 eV too small. Those tests were all without HSE06."}, "notes": ["Here k is in the reciprocal vectors of the layer's cell.", "The layer's values leave out spin–orbit coupling.", "The shortest contact between the crystal's layers is O–O.", "The layer was relaxed with about 14 Å of vacuum between its images, keeping its symmetry, and wasn't tested for distortions or unstable vibrations. Its cell is converged to about 0.3% by its stress, with any steps made between relaxations in fixed cells.", "The space group and the ground state are the bulk crystal's, as are the sizes of the errors in the later notes, though their warnings about the method hold for the layer too.", "The remaining notes are on the crystal's structure and ground state.", "In our tests on compounds of Rh, Ir, Pd, Pt or Au with oxygen or a halogen, the gap in r²SCAN+rVV10 was typically 30 to 50% narrower than HSE06's, which may itself be too wide."], "caution": "Some of these results are doubtful; see the notes after them.", "structure": {"free_layer": {"layer_group_in_its_standard_setting": "p-3m1", "cell": {"a": 3.036, "b": 3.036, "gamma": 120.0}, "columns": ["element", "x", "y", "height_Å"], "atoms": [["Pd", 0.0, 0.0, 0.0], ["O", 0.6667, 0.3333, -0.98], ["O", 0.3333, 0.6667, 0.98]], "relaxed_in": "r²SCAN+rVV10"}, "bulk_crystal": {"cell": {"a": 3.048, "c": 12.755}, "sites": [["Pd", "3a", 0, 0, 0], ["O", "6c", 0, 0, 0.2573]], "relaxed_in": "r²SCAN+rVV10", "starting_structure": "a calculated one from the Open Quantum Materials Database"}}, "values": {"exfoliation_energy_meV_per_Å2": 25.8, "exfoliation_energy_meV_per_atom": 69, "exfoliation_energy_from_a_better_stacking_meV_per_Å2": 26.6, "layer_band_gap_eV": 1.78, "layer_gap_is_direct": false, "layer_least_direct_gap_eV": 2.2, "layer_valence_top_at": "a point near k = (0.06, 0.03)", "layer_conduction_bottom_at": "a point 0.6 of the way from Γ to M", "layer_band_gap_hse06_eV": 3.17, "layer_ionisation_energy_eV": 7.93, "layer_electron_affinity_eV": 6.15, "layer_magnetic_order": "none", "layer_thickness_between_outermost_nuclei_Å": 1.96, "layer_strain_when_freed_percent": -0.4, "layer_spacing_in_the_crystal_Å": 4.25, "shortest_contact_between_layers_Å": 2.91}, "ground_state": {"method": "r²SCAN+rVV10", "program": "dft", "energy_above_hull_meV_per_atom": 34, "magnetic_order": "none"}, "notes_on_the_results": {"notes": ["By an estimate from runs of rigid layers, the crystal would gain 0.9 meV/Å² by sliding its layers to another stacking.", "Where the edges lie is less sure than the gap, since other valleys may come close.", "In HSE06, by the DFT code, at the same positions and without spin–orbit coupling, the layer's gap is 3.17 eV, indirect by 0.38 eV. The crystal's gap in HSE06 is 2.66 eV.", "The remaining notes are on the crystal's structure and ground state.", "The crystal's relaxation began in space group C2/m with 3 atoms in the primitive cell, and ended within 0.03 Å of the higher symmetry of space group R-3m.", "The crystal lies 34 meV per atom above another structure of this formula, one built by analogy with a form of PtO₂, in space group Pnnm."]}, "run_times": {"this_property": ["r²SCAN+rVV10 single point, 7 runs (3 atoms): from 4 s to 7 s (both of those: 448 k-points) on 4 vCPUs (AMD EPYC), summing to 38 s.", "r²SCAN+rVV10 relaxation in a fixed cell, 3 runs (3 atoms, 64 k-points, cell with vacuum, 4 steps): 5 to 8 s each on 4 vCPUs (AMD EPYC), summing to 21 s.", "r²SCAN+rVV10 single point with band energies, 3 runs (3 atoms, 64 k-points, cell with vacuum): from 5 s (bands at 35 k-points) to 7 s (bands at 72 k-points) on 4 vCPUs (AMD EPYC), summing to 17 s.", "HSE06 single point with band energies, 2 runs (3 atoms): 11 s (128 k-points, bands at 4 k-points, cell with vacuum) and 11 s (405 k-points, bands at 8 k-points) on 16 vCPUs (AMD EPYC).", "Together these used 11 vCPU-minutes."]}}